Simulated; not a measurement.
{"formula": "Cs2SiTe2Se", "space_group": "C2/m", "property": "relaxed structure and formation energy", "method": {"name": "r²SCAN+rVV10", "program": "dft"}, "notes": ["A learned potential took the relaxation's first steps, and DFT finished it. No distortion of lower symmetry was looked for, except any that an order of spins or orbitals brings, so the crystal may be unstable against one.", "The values with spin–orbit coupling rest on a further run, with no atom moved. All the others leave it out.", "The hull is built from a list of measured and predicted phases of these elements, in the same method. Most of those were relaxed by a learned potential and then loosely by DFT, which in a few left the potential's cell as it was.", "A label such as Cs1 counts that element's sites, in the structure's order.", "Our list of phases has no other structure of this formula, so none was compared.", "The gap in r²SCAN+rVV10 is typically 20 to 30% too narrow, by our tests."], "values": {"formation_energy_eV_per_atom": -0.959, "energy_above_hull_meV_per_atom": 1, "cohesive_energy_eV_per_atom": 3.31, "band_gap_eV": 2.03, "gap_is_direct": true, "least_direct_gap_eV": 2.03, "density_g_per_cm3": 4.18, "volume_Å3_per_atom": 41.6, "magnetic_order": "none", "formation_energy_with_spin_orbit_eV_per_atom": -0.955, "band_gap_with_spin_orbit_eV": 1.93, "least_direct_gap_with_spin_orbit_eV": 1.93, "dimensions_of_bonding": 3, "is_polar": false, "nearest_neighbours_Å": {"Si–Se": 2.36, "Si–Te": 2.45, "Cs–Te": 3.72}, "neighbours": {"Cs1": "5 Te (1 at 3.72, 1 at 3.76 and 3 at 3.85 Å) and 2 Se at 3.81 Å", "Cs2": "5 Te at 3.82 to 3.94 Å and 2 Se at 4.04 Å", "Si": "2 Se at 2.36 Å and 2 Te at 2.45 and 2.46 Å [SiSe₂Te₂ tetrahedron, angles 95 to 116°]", "Te1": "1 Si at 2.46 Å and 5 Cs at 3.72 to 3.87 Å", "Te2": "1 Si at 2.45 Å and 5 Cs (1 at 3.82, 3 at 3.85 and 1 at 3.94 Å)", "Se": "2 Si at 2.36 Å (85° apart) and 4 Cs (2 at 3.81 and 2 at 4.04 Å)"}, "shortest_distances_of_other_pairs_Å": {"Si–Si": 3.19}, "lowest_mixture_of_other_formulas": [{"formula": "Cs2SiTe3", "space_group": "C2/m", "share_of_atoms": 0.5, "formation_energy_eV_per_atom": -0.845, "structure_is_by_analogy": true}, {"formula": "Cs2SiTeSe2", "space_group": "C2/m", "share_of_atoms": 0.5, "formation_energy_eV_per_atom": -1.074, "structure_is_from": "OQMD"}], "energy_above_that_mixture_meV_per_atom": 1}, "structure": {"cell": {"a": 14.877, "b": 7.654, "c": 10.807, "beta": 125.78}, "sites": [["Cs", "4i", 0.0831, 0, 0.3466], ["Cs", "4i", 0.2825, 0, 0.172], ["Si", "4i", 0.393, 0, 0.8271], ["Te", "4i", 0.2056, 0, 0.7655], ["Te", "4i", 0.4023, 0, 0.6078], ["Se", "4g", 0, 0.2731, 0]], "relaxed_in": "r²SCAN+rVV10", "before_relaxation": {"source": "a calculated one from the Open Quantum Materials Database", "space_group": "C2/m", "cell": {"a": 15.556, "b": 7.83, "c": 11.143, "beta": 126.69}, "sites": [["Cs", "4i", 0.0815, 0, 0.3576], ["Cs", "4i", 0.2993, 0, 0.1856], ["Si", "4i", 0.3925, 0, 0.8324], ["Te", "4i", 0.2124, 0, 0.7783], ["Te", "4i", 0.3931, 0, 0.6101], ["Se", "4g", 0, 0.2762, 0]]}}, "notes_on_the_results": {"notes": ["Through its 2 Te and 2 Se, Si shares an edge with 1 Si. That count leaves out Cs.", "The formation energy is relative to bcc Cs, diamond Si, trigonal Te and trigonal Se.", "The relaxed crystal is itself among the listed phases, one from OQMD.", "No moments survive from a start with parallel spins.", "The band gap is direct, at the zone-boundary point k = (1, 0, −0.5). The valence bands are as high at Γ, to within 0.01 eV. Here k is in the reciprocal axes of the conventional cell."], "on_the_method": {"known_error": "On compounds with a large volume per atom in our tests, it missed measured formation enthalpies by 0.06 eV per atom and volumes by 1.7% on average. Its competing phases and elements may have used any of our builds. Put on one zero, their energies agreed within 0.13 meV per atom in nine of ten, but about one magnetic run in fifty ended in another state."}}, "run_times": {"relaxation_and_ground_state": ["The learned potential PET-MAD, first guess at the structure, which DFT may not use (12 atoms): 19 s on 4 vCPUs (AMD EPYC).", "r²SCAN+rVV10 single point, 2 runs (12 atoms): 18 s (16 k-points) and 55 s (18 k-points, spin-polarised) on 4 vCPUs (Intel Xeon).", "r²SCAN+rVV10 relaxation, 2 runs (12 atoms): 15 s (96 k-points, 2 steps) and 17 s (18 k-points, 7 steps) on 16 vCPUs (Intel Xeon).", "r²SCAN+rVV10 single point with band energies, 3 runs (12 atoms, 24 k-points): from 8 s (bands at 27 k-points) to 24 s (bands at 60 k-points) on 16 vCPUs, summing to 50 s.", "r²SCAN+rVV10+SOC single point with band energies (12 atoms, 16 k-points, bands at 12 k-points): 21 s on 16 vCPUs (Intel Xeon).", "Together these used 34 vCPU-minutes."]}}